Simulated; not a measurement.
{"formula": "K3Ca(CO3)(PO4)", "space_group": "P2_1/m", "property": "phonon spectrum", "method": {"name": "harmonic phonons by finite displacements in r²SCAN", "program": "Our DFT code for the forces and phonopy 4.13 for the interpolation, with our own scripts for the force constants and sums", "known_error": "In our tests of r²SCAN, 11 of 136 crystals with a measured structure had an imaginary mode, and in 7 crystals whose lowest mode was at 20i to 73i cm⁻¹, VASP's lay within 9 cm⁻¹ of it."}, "notes": ["The force constants are from frozen waves at 8 distinct wavevectors, on a superlattice that is at least 11 Å across.", "The LO–TO splitting is from Born charges and ε∞ found by perturbation theory in our DFT code with r²SCAN.", "The optical frequencies at Γ are without the shift of the longitudinal modes.", "The zone's boundary is listed only where a wave doubles the cell.", "The dispersion's lines are in the reciprocal axes of the conventional cell, and run from Γ up to the wave that doubles the primitive cell. A point with * is interpolated, which is least sure for the lowest branches, and can make a real mode imaginary. At ζ = 0 the longitudinal modes have their shift for that direction.", "A negative frequency is an imaginary one.", "Wavevectors q are in the reciprocal axes of the conventional cell.", "The remaining notes are on the crystal's structure and ground state.", "The gap in r²SCAN is typically 20 to 30% too narrow, by our tests."], "caution": "Some of these results are doubtful; see the notes after them.", "values": {"has_imaginary_modes": true, "most_imaginary_frequency_cm-1": -32, "most_imaginary_at": "Γ", "highest_frequency_cm-1": 1540, "optical_frequencies_at_gamma_cm-1": [-32, 46, 76, 82, 87, 94, 96, 97, 101, 106, 109, 114, 120, 125, 135, 137, 142, 144, 145, 146, 147, 156, 160, 165, 170, 171, 174, 177, 178, 186, 186, 190, 194, 195, 199, 223, 223, 238, 239, 257, 260, 265, 267, 297, 302, 392, 404, 439, 439, 538, 562, 563, 570, 594, 595, 687, 688, 708, 710, 856, 859, 944, 945, 1005, 1007, 1012, 1018, 1026, 1064, 1065, 1069, 1388, 1395, 1450, 1494], "highest_longitudinal_frequency_at_gamma_cm-1": 1540, "frequencies_at_zone_boundary_cm-1": {"q = (0, 0, 1/2)": [-24, 31, 38, 48, 59, 65, 87, 89, 96, 98, 98, 107, 108, 111, 112, 117, 127, 132, 133, 133, 138, 138, 143, 146, 151, 160, 167, 168, 171, 172, 177, 179, 182, 182, 192, 196, 197, 208, 217, 224, 236, 254, 257, 261, 267, 268, 318, 341, 392, 404, 438, 440, 538, 562, 563, 570, 596, 603, 687, 688, 709, 710, 856, 859, 944, 946, 1005, 1007, 1012, 1018, 1026, 1065, 1065, 1116, 1388, 1395, 1450, 1540], "q = (1/2, 0, 0)": [19, 30, 62, 68, 70, 76, 85, 87, 89, 98, 101, 109, 116, 122, 127, 128, 130, 133, 135, 137, 146, 148, 151, 152, 156, 156, 160, 164, 165, 169, 175, 181, 183, 187, 192, 193, 200, 202, 205, 210, 242, 242, 260, 260, 266, 276, 307, 313, 393, 410, 432, 450, 545, 555, 567, 573, 596, 597, 692, 692, 708, 708, 857, 858, 946, 946, 1011, 1012, 1016, 1025, 1058, 1064, 1064, 1065, 1417, 1425, 1461, 1467], "q = (1/2, 0, 1/2)": [35, 38, 62, 68, 69, 80, 80, 83, 94, 96, 99, 106, 115, 116, 119, 122, 127, 129, 139, 139, 140, 144, 154, 156, 159, 161, 163, 164, 168, 169, 173, 178, 178, 183, 194, 195, 203, 207, 215, 218, 237, 242, 260, 260, 268, 270, 309, 309, 393, 410, 432, 450, 545, 555, 567, 573, 597, 598, 692, 692, 707, 708, 857, 858, 946, 946, 1011, 1012, 1017, 1025, 1059, 1059, 1064, 1064, 1415, 1423, 1464, 1470], "q = (0, 1/2, 1/2)": [41, 41, 62, 62, 85, 85, 88, 88, 95, 95, 102, 102, 110, 110, 124, 124, 124, 124, 130, 130, 147, 147, 155, 155, 159, 159, 166, 166, 170, 170, 182, 182, 192, 192, 195, 195, 205, 205, 229, 229, 233, 233, 262, 262, 268, 268, 320, 320, 399, 399, 435, 435, 553, 553, 566, 566, 596, 596, 688, 688, 708, 708, 859, 859, 945, 945, 1001, 1001, 1020, 1020, 1065, 1065, 1073, 1073, 1391, 1391, 1474, 1474], "q = (0, 1/2, 0)": [42, 42, 55, 55, 58, 58, 89, 89, 101, 101, 106, 106, 111, 111, 121, 121, 123, 123, 137, 137, 142, 142, 154, 154, 159, 159, 170, 170, 174, 174, 183, 183, 188, 188, 205, 205, 209, 209, 227, 227, 245, 245, 262, 262, 267, 267, 302, 302, 398, 398, 437, 437, 554, 554, 567, 567, 595, 595, 688, 688, 708, 708, 859, 859, 945, 945, 1002, 1002, 1024, 1024, 1064, 1064, 1070, 1070, 1391, 1391, 1468, 1468], "q = (1/2, 1/2, 0)": [49, 49, 54, 54, 92, 92, 100, 100, 108, 108, 112, 112, 116, 116, 123, 123, 128, 128, 138, 138, 146, 146, 153, 153, 160, 160, 167, 167, 170, 170, 175, 175, 180, 180, 193, 193, 211, 211, 232, 232, 234, 234, 244, 244, 274, 274, 310, 310, 406, 406, 439, 439, 545, 545, 573, 573, 595, 595, 692, 692, 707, 707, 858, 858, 946, 946, 1005, 1005, 1024, 1024, 1064, 1064, 1068, 1068, 1424, 1424, 1454, 1454], "q = (1/2, 1/2, 1/2)": [51, 51, 60, 60, 93, 93, 103, 103, 106, 106, 108, 108, 114, 114, 118, 118, 120, 120, 131, 131, 144, 144, 154, 154, 162, 162, 170, 170, 172, 172, 184, 184, 188, 188, 196, 196, 207, 207, 231, 231, 235, 235, 240, 240, 271, 271, 310, 310, 406, 406, 439, 439, 545, 545, 573, 573, 596, 596, 692, 692, 707, 707, 858, 858, 946, 946, 1006, 1006, 1024, 1024, 1064, 1064, 1065, 1065, 1424, 1424, 1455, 1455]}, "dispersion_cm-1": {"(ζ, 0, 0)": {"ζ = 0": [-32, 0, 0, 0, 46, 76, 82, 87, 94, 96, 97, 101, 106, 109, 114, 120, 125, 135, 142, 143, 144, 146, 147, 149, 156, 161, 170, 171, 173, 175, 178, 185, 186, 190, 191, 194, 195, 205, 223, 223, 238, 239, 257, 260, 265, 297, 298, 314, 392, 404, 439, 441, 538, 563, 569, 570, 595, 595, 687, 688, 708, 710, 856, 859, 944, 945, 1005, 1012, 1018, 1026, 1048, 1064, 1065, 1070, 1395, 1434, 1449, 1494], "ζ = 1/4*": [-22, 39, 41, 45, 65, 78, 82, 84, 95, 96, 102, 108, 108, 109, 115, 125, 129, 131, 136, 138, 141, 145, 150, 155, 156, 162, 169, 170, 172, 173, 175, 182, 188, 190, 191, 194, 195, 196, 214, 224, 234, 242, 258, 260, 267, 286, 299, 316, 392, 407, 433, 448, 541, 560, 567, 571, 596, 596, 689, 690, 708, 709, 856, 858, 944, 946, 1011, 1011, 1015, 1025, 1057, 1063, 1064, 1065, 1405, 1431, 1454, 1482], "ζ = 1/2": [19, 30, 62, 68, 70, 76, 85, 87, 89, 98, 101, 109, 116, 122, 127, 128, 130, 133, 135, 137, 146, 148, 151, 152, 156, 156, 160, 164, 165, 169, 175, 181, 183, 187, 192, 193, 200, 202, 205, 210, 242, 242, 260, 260, 266, 276, 307, 313, 393, 410, 432, 450, 545, 555, 567, 573, 596, 597, 692, 692, 708, 708, 857, 858, 946, 946, 1011, 1012, 1016, 1025, 1058, 1064, 1064, 1065, 1417, 1425, 1461, 1467]}, "(0, ζ, 0)": {"ζ = 0": [-32, 0, 0, 0, 61, 76, 82, 87, 94, 96, 97, 101, 108, 109, 114, 120, 127, 135, 137, 142, 144, 145, 146, 147, 160, 162, 165, 170, 171, 174, 177, 178, 185, 188, 190, 195, 199, 205, 223, 223, 238, 239, 260, 265, 267, 297, 302, 325, 392, 404, 439, 439, 547, 562, 563, 570, 594, 595, 687, 688, 708, 710, 858, 859, 944, 945, 1005, 1007, 1018, 1026, 1064, 1064, 1065, 1069, 1388, 1395, 1449, 1494], "ζ = 1/4*": [-11, 22, 33, 52, 70, 75, 84, 85, 86, 93, 104, 111, 112, 114, 120, 121, 124, 128, 135, 135, 142, 146, 151, 151, 158, 166, 167, 169, 172, 172, 180, 181, 186, 188, 191, 201, 206, 212, 223, 225, 233, 239, 256, 265, 269, 293, 302, 313, 394, 402, 438, 438, 549, 560, 564, 569, 594, 595, 687, 688, 708, 709, 859, 859, 944, 945, 1003, 1004, 1022, 1024, 1064, 1064, 1068, 1069, 1389, 1394, 1454, 1485], "ζ = 1/2": [42, 42, 55, 55, 58, 58, 89, 89, 101, 101, 106, 106, 111, 111, 121, 121, 123, 123, 137, 137, 142, 142, 154, 154, 159, 159, 170, 170, 174, 174, 183, 183, 188, 188, 205, 205, 209, 209, 227, 227, 245, 245, 262, 262, 267, 267, 302, 302, 398, 398, 437, 437, 554, 554, 567, 567, 595, 595, 688, 688, 708, 708, 859, 859, 945, 945, 1002, 1002, 1024, 1024, 1064, 1064, 1070, 1070, 1391, 1391, 1468, 1468]}, "(0, 0, ζ)": {"ζ = 0": [-32, 0, 0, 0, 46, 76, 82, 87, 94, 96, 97, 101, 106, 109, 114, 120, 125, 135, 137, 142, 144, 146, 146, 147, 156, 162, 166, 170, 171, 173, 178, 185, 186, 189, 190, 194, 195, 200, 223, 225, 239, 246, 257, 260, 265, 267, 297, 354, 392, 404, 439, 439, 538, 562, 563, 570, 595, 604, 687, 688, 709, 710, 856, 859, 944, 945, 1005, 1007, 1012, 1018, 1026, 1065, 1065, 1116, 1388, 1395, 1449, 1540], "ζ = 1/4*": [-27, 12, 27, 45, 55, 70, 76, 87, 92, 94, 98, 105, 106, 111, 113, 123, 128, 130, 134, 139, 141, 143, 147, 153, 158, 160, 165, 168, 168, 172, 174, 178, 184, 185, 191, 196, 196, 209, 220, 224, 233, 253, 257, 260, 266, 267, 306, 349, 392, 404, 438, 440, 538, 562, 563, 570, 595, 603, 687, 688, 709, 710, 856, 859, 944, 946, 1005, 1007, 1012, 1018, 1026, 1065, 1065, 1116, 1388, 1395, 1450, 1540], "ζ = 1/2": [-24, 31, 38, 48, 59, 65, 87, 89, 96, 98, 98, 107, 108, 111, 112, 117, 127, 132, 133, 133, 138, 138, 143, 146, 151, 160, 167, 168, 171, 172, 177, 179, 182, 182, 192, 196, 197, 208, 217, 224, 236, 254, 257, 261, 267, 268, 318, 341, 392, 404, 438, 440, 538, 562, 563, 570, 596, 603, 687, 688, 709, 710, 856, 859, 944, 946, 1005, 1007, 1012, 1018, 1026, 1065, 1065, 1116, 1388, 1395, 1450, 1540]}}, "density_of_states": {"bin_width_cm-1": 100, "percent_of_modes": [12, 34, 13, 4, 4, 7, 3, 3, 3, 3, 10, 0, 0, 1, 4, 0], "percent_imaginary": 0.2}, "mean_frequency_cm-1": null, "zero_point_energy_meV_per_atom": null, "vibrational_entropy_J_per_K_mol_atoms": null, "isochoric_heat_capacity_J_per_K_mol_atoms": null}, "structure": {"cell": {"a": 5.671, "b": 7.186, "c": 9.796, "beta": 90.84}, "sites": [["K", "2e", 0.2426, 0.25, 0.4232], ["K", "4f", 0.2568, 0.5074, 0.7645], ["Ca", "2e", 0.775, 0.25, 0.864], ["C", "2e", 0.7469, 0.25, 0.5759], ["P", "2e", 0.2884, 0.25, 0.0866], ["O", "2e", 0.1465, 0.25, 0.9511], ["O", "2e", 0.5553, 0.25, 0.6466], ["O", "2e", 0.5551, 0.25, 0.0543], ["O", "2e", 0.7373, 0.25, 0.4449], ["O", "2e", 0.9485, 0.25, 0.6398], ["O", "4f", 0.2312, 0.075, 0.1721]], "relaxed_in": "r²SCAN", "starting_structure": "a calculated one from the Materials Project"}, "ground_state": {"method": "r²SCAN", "program": "our DFT code", "energy_above_hull_meV_per_atom": 0, "magnetic_order": "none"}, "notes_on_the_results": {"notes": ["There are imaginary modes at 2 of the 8 wavevectors that were calculated. The lowest calculated mode is 32i cm⁻¹ at Γ. It has 75% of its kinetic energy on K and 21% on O, and moves the atoms mostly along b. K moves furthest. So the crystal would distort at 0 K, unless zero-point motion prevents it. Heat can make such a structure stable, which harmonic phonons can't show.", "The sums over the modes don't count as values, since they need every mode to be real. With every imaginary mode, which is 0.2% of all, taken as a real one of the same size, the sums over the zone give a mean frequency of 426 cm⁻¹, a zero-point energy of 79.2 meV per atom, and at 298 K an entropy of 23.1 and a heat capacity of 17.8 J/(K·mol of atoms). The lowest gap in the spectrum runs from 354 to 391 cm⁻¹."]}, "run_times": {"this_property": ["Our DFT code, r²SCAN single point (26 atoms, 32 k-points): 11 s on 4 vCPUs (AMD EPYC).", "Our DFT code, r²SCAN single point, 200 runs: from 5 s (26 atoms, 32 k-points) to 74 s (52 atoms, 16 k-points) on 16 vCPUs, summing to 44 min.", "Our DFT code, r²SCAN DFPT permittivity and Born charges with their ground state (26 atoms, 24 k-points, further k-points of its own for the field's response): 10 s on 16 vCPUs (AMD EPYC).", "phonopy, phonon spectrum and thermal properties from given force constants (26 atoms): 8 s on 4 vCPUs (AMD EPYC).", "phonopy, phonon density of states from given force constants (26 atoms): 3 s on 4 vCPUs (AMD EPYC).", "phonopy, phonon dispersion from given force constants (26 atoms): 2 s on 4 vCPUs (AMD EPYC).", "Together these used 12 vCPU-hours."]}}